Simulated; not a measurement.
{"formula": "La7AgMn8O23", "space_group": "Amm2", "property": "band gap", "method": {"name": "HSE06, without phonons or spin–orbit coupling", "program": "dft", "known_error": "In our tests HSE06 and r²SCAN disagreed on which magnets are half-metals, as on Co₂MnSi and Co₂FeSi, and we have no test of one spin's gap against measurement."}, "notes": ["HSE06 exaggerates a metal's splitting of the spins, and can make a half-metal of one that really has no such gap, or no moments.", "The calculation keeps the crystal's symmetry, so it could miss a gap that needs orbitals or charges to order, or atoms to pair.", "The remaining notes are on the crystal's structure and ground state.", "r²SCAN+U can choose the wrong magnetic order, or give one to a crystal that really has none."], "caution": "The crystal's structure or ground state is in some doubt; see the notes after the results.", "values": {"band_gap_eV": 0.0, "gap_of_one_spin_eV": 4.04, "sizes_of_the_largest_moments_within_atomic_spheres_μB": {"Mn": 3.44, "O": 0.19}}, "structure": {"cell": {"a": 7.81, "b": 11.048, "c": 11.09}, "sites": [["Ag", "2a", 0, 0, -0.0065], ["La", "2a", 0, 0, 0.4971], ["La", "2b", 0.5, 0, 0.0009], ["La", "2b", 0.5, 0, 0.5097], ["La", "4d", 0, 0.2361, 0.756], ["La", "4e", 0.5, 0.25, 0.7501], ["Mn", "4c", 0.2504, 0, 0.752], ["Mn", "4c", 0.2543, 0, 0.2481], ["Mn", "8f", 0.2467, 0.2488, 0.0003], ["O", "2a", 0, 0, 0.721], ["O", "2b", 0.5, 0, 0.3028], ["O", "2b", 0.5, 0, 0.7764], ["O", "4d", 0, 0.2508, 0.0361], ["O", "4e", 0.5, 0.2395, 0.4668], ["O", "8f", 0.1912, 0.1222, 0.3654], ["O", "8f", 0.2313, 0.1299, 0.8714], ["O", "8f", 0.2791, 0.1246, 0.6234], ["O", "8f", 0.2983, 0.1236, 0.1297]], "relaxed_in": "r²SCAN+U (U = 1.7 eV on Mn)", "starting_structure": "a calculated one from the Open Quantum Materials Database"}, "ground_state": {"method": "r²SCAN+U", "program": "dft", "energy_above_hull_meV_per_atom": 56, "band_gap_eV": 0.0, "magnetic_order": "ferromagnetic", "kind_of_order_is_decided_in_this_method": false}, "notes_on_the_results": {"notes": ["It is a half-metal in HSE06: the minority spin has a gap of 4.04 eV, with the Fermi level about 2.4 eV above the gap's lower edge.", "In r²SCAN+U it is a half-metal too.", "The remaining notes are on the crystal's structure and ground state.", "The crystal comes out as a metal with its U, which suits insulators: a U favours moments, and an order of charges or orbitals that would open a gap can be missed."]}, "run_times": {"this_property": ["HSE06 single point with band energies, 2 runs (39 atoms, 32 k-points, bands at 4 k-points, spin-polarised): 5.4 to 7.1 min each on 32 vCPUs (Intel Xeon).", "PBEsol+U single point, 6 runs (39 atoms, 8 k-points, spin-polarised): 27 to 63 s each on 4 vCPUs (Intel Xeon), summing to 4.5 min.", "PBEsol+U search for the lowest filling of the orbitals (39 atoms, 8 k-points, spin-polarised, light settings): 15 min on 4 vCPUs (Intel Xeon).", "Together these used 8.0 vCPU-hours."]}}